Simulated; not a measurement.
{"formula": "TiPdAu4", "space_group": "P2_1/m", "property": "relaxed structure and formation energy", "method": {"name": "r²SCAN", "program": "our DFT code", "known_error": "On alloys and other crystals with few anions or none in our tests, it missed measured formation enthalpies by 0.05 eV per atom and volumes by 1.5% on average. Its competing phases and elements may have used any of our builds. Put on one zero, their energies agreed within 0.13 meV per atom in nine of ten, but about one magnetic run in fifty ended in another state."}, "notes": ["A learned potential took the relaxation's first steps, and DFT finished it. No distortion of lower symmetry was looked for, except any that an order of spins or orbitals brings, so the crystal may be unstable against one.", "The values with spin–orbit coupling rest on a further run, with no atom moved and the spins started along c. All the others leave it out. In our tests on six compounds, our DFT code and VASP differed by 0.01 eV per atom on average in the coupling's effect on the formation energy.", "The hull is built from a list of measured and predicted phases of these elements, in the same method. Most of those were relaxed by a learned potential and then loosely by DFT, which in a few left the potential's cell as it was.", "In our tests the cohesive energies of 22 transition metals missed by 0.4 eV per atom on average, and a compound carries its elements' errors in proportion.", "The states at the Fermi level are averaged over about 0.1 eV.", "A label such as Au1 counts that element's sites, in the structure's order.", "The formation energy is relative to ω-Ti (lower in r²SCAN than its usual form), fcc Pd (ferromagnetic in r²SCAN, unlike the real metal; the moments lower that metal by about 10 meV per Pd atom) and fcc Au.", "Our list of phases has no other structure of this formula, so none was compared.", "r²SCAN can give a metal moments that are too large, or that the real one lacks, and can choose the wrong order."], "values": {"formation_energy_eV_per_atom": -0.253, "energy_above_hull_meV_per_atom": 73, "cohesive_energy_eV_per_atom": 4.0, "band_gap_eV": 0.0, "states_at_fermi_level_per_eV_per_atom": 0.51, "unenhanced_sommerfeld_coefficient_mJ_per_K2_per_mol_of_atoms": 1.21, "density_g_per_cm3": 15.59, "volume_Å3_per_atom": 16.72, "magnetic_order": "antiferromagnetic", "kind_of_order_is_decided_in_this_method": true, "net_moment_μB_per_formula_unit": 0.0, "formation_energy_with_spin_orbit_eV_per_atom": -0.273, "band_gap_with_spin_orbit_eV": 0.0, "states_at_fermi_level_with_spin_orbit_per_eV_per_atom": 0.55, "dimensions_of_bonding": 3, "is_polar": false, "nearest_neighbours_Å": {"Ti–Au": 2.73, "Pd–Au": 2.81, "Au–Au": 2.82}, "neighbours": {"Ti": "10 Au at 2.73 to 2.92 Å and 2 Pd at 2.84 Å [cuboctahedron]", "Pd": "8 Au at 2.81 to 2.95 Å, 2 Ti at 2.84 Å and 2 Pd at 2.92 Å [cuboctahedron]", "Au1": "1 Ti at 2.73 Å, 4 Pd (2 at 2.81 and 2 at 2.95 Å) and 7 Au at 2.86 to 2.93 Å [cuboctahedron]", "Au2": "2 Pd at 2.82 Å, 3 Ti (1 at 2.83 and 2 at 2.92 Å) and 7 Au at 2.83 to 2.94 Å [cuboctahedron]", "Au3": "8 Au at 2.82 to 2.96 Å, 3 Ti (1 at 2.82, 1 at 2.87 and 1 at 2.92 Å) and 1 Pd at 2.83 Å [cuboctahedron]"}, "lowest_mixture_of_other_formulas": [{"formula": "Ti2Pd3Au6", "space_group": "C2/m", "share_of_atoms": 0.611, "formation_energy_eV_per_atom": -0.395, "structure_is_by_analogy": true}, {"formula": "TiAu4", "space_group": "I4/m", "share_of_atoms": 0.278, "formation_energy_eV_per_atom": -0.305, "structure_is_from": "the Materials Project"}, {"formula": "Au", "share_of_atoms": 0.111}], "energy_above_that_mixture_meV_per_atom": 73}, "structure": {"cell": {"a": 4.96, "b": 5.843, "c": 6.924, "beta": 90.71}, "sites": [["Ti", "2e", 0.1609, 0.25, 0.6697], ["Pd", "2a", 0, 0, 0], ["Au", "2e", 0.4844, 0.25, 0.9925], ["Au", "2e", 0.8412, 0.25, 0.3283], ["Au", "4f", 0.3282, 0.5032, 0.3364]], "relaxed_in": "r²SCAN", "before_relaxation": {"source": "a calculated one from the Alexandria database", "space_group": "P2_1/m", "cell": {"a": 4.972, "b": 5.947, "c": 6.954, "beta": 90.14}, "sites": [["Ti", "2e", 0.1599, 0.25, 0.6699], ["Pd", "2a", 0, 0, 0], ["Au", "2e", 0.4845, 0.25, 0.9913], ["Au", "2e", 0.84, 0.25, 0.3278], ["Au", "4f", 0.3271, 0.5029, 0.3374]]}}, "run_times": {"relaxation_and_ground_state": ["The learned potential PET-MAD, first guess at the structure, which DFT may not use (12 atoms): 9 s on 4 vCPUs (AMD EPYC).", "Our DFT code, r²SCAN single point, 2 runs (12 atoms): 16 s (144 k-points, light settings) and 22 s (48 k-points, spin-polarised) on 4 vCPUs (Intel Xeon).", "Our DFT code, r²SCAN single point, 16 runs (spin-polarised): from 15 s (12 atoms, 160 k-points, light settings) to 2.0 min (24 atoms, 72 k-points, light settings) on 16 vCPUs (Intel Xeon), summing to 14 min.", "Our DFT code, r²SCAN relaxation, 2 runs (12 atoms, spin-polarised, 5 steps): 40 s (200 k-points) and 1.9 min (420 k-points) on 16 vCPUs (Intel Xeon).", "Our DFT code, r²SCAN single point with band energies (12 atoms, 420 k-points, bands at 324 k-points, spin-polarised): 3.4 min on 16 vCPUs (Intel Xeon).", "Our DFT code, r²SCAN single point with density of states (12 atoms, 96 k-points, 768-point k-mesh for the density of states, spin-polarised): 54 s on 16 vCPUs (Intel Xeon).", "Our DFT code, r²SCAN+SOC single point with density of states (12 atoms, 96 k-points, 768-point k-mesh for the density of states): 3.4 min on 16 vCPUs (Intel Xeon).", "Together these used 6.5 vCPU-hours."]}}